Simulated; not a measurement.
{"formula": "CsRbPdBr4", "space_group": "Pmmm", "property": "effective masses", "method": {"name": "r²SCAN+rVV10 without spin–orbit coupling or phonons, as the bare bands' conductivity masses, averaged over each edge's carriers at 300 K", "program": "The DFT code and BoltzTraP2 26.3.1"}, "notes": ["A carrier's mass is the harmonic mean over directions.", "The distance to the next band is the least at one k-point, among the states within 0.1 eV of the edge.", "Coordinates of k are in the reciprocal axes of the conventional cell.", "The remaining notes are on the crystal's structure and ground state.", "In our tests on compounds of Rh, Ir, Pd, Pt or Au with oxygen or a halogen, the gap in r²SCAN+rVV10 was typically 30 to 50% narrower than HSE06's, which may itself be too wide."], "caution": "Some of these results are doubtful; see the notes after them.", "values": {"electron_mass_mₑ": 1.0, "electron_masses_by_direction_mₑ": {"along b": 0.61, "along c": 0.81, "along a": 14}, "electron_density_of_states_mass_mₑ": 1.7, "effective_density_of_conduction_states_at_300_K_per_cm3": 5.6e+19, "conduction_bottom_at": "zone-boundary point k = (0, 0.5, 0.5)", "distance_to_the_next_conduction_band_eV": 3.74, "hole_mass_mₑ": 6.4, "hole_masses_by_direction_mₑ": {"along a": 3.2, "along b": 9.2, "along c": 20}, "hole_density_of_states_mass_mₑ": 5.8, "effective_density_of_valence_states_at_300_K_per_cm3": 3.5e+20, "valence_top_at": "zone-boundary point k = (0, 0.5, 0.5)", "distance_to_the_next_valence_band_eV": 0.0}, "structure": {"cell": {"a": 4.602, "b": 7.464, "c": 7.821}, "sites": [["Cs", "1a", 0, 0, 0], ["Rb", "1g", 0, 0.5, 0.5], ["Pd", "1d", 0.5, 0, 0.5], ["Br", "4v", 0.5, 0.2345, 0.2791]], "relaxed_in": "r²SCAN+rVV10", "starting_structure": "a calculated one from the Open Quantum Materials Database"}, "ground_state": {"method": "r²SCAN+rVV10", "program": "dft", "energy_above_hull_meV_per_atom": 16, "magnetic_order": "none"}, "notes_on_the_results": {"notes": ["The gap of these bands, 1.55 eV, is well under HSE06's with spin–orbit coupling, 2.62, so their edges may be other states than the real ones, or have other shapes."], "on_the_method": {"known_error": "We have no test on bands as narrow as its holes', whose masses depend strongly on the functional, and whose real carriers often hop as small polarons."}}, "run_times": {"this_property": ["r²SCAN+rVV10 single point with band energies (7 atoms, 45 k-points, bands at 48 k-points): 14 s on 4 vCPUs (Intel Xeon).", "r²SCAN+rVV10 single point with band energies, 4 runs (7 atoms, 45 k-points): from 6 s (bands at 216 k-points) to 16 s (bands at 320 k-points) on 16 vCPUs, summing to 40 s.", "BoltzTraP2, band interpolation and Boltzmann transport (7 atoms, 6 bands, 486 irreducible k-points): 7 s on 4 vCPUs (AMD EPYC).", "Together these used 12 vCPU-minutes."]}}